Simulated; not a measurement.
{"formula": "KTeI3", "space_group": "P1", "property": "orbital make-up of the electronic states", "method": {"name": "r²SCAN+rVV10, with Löwdin's projections of the states", "program": "our DFT code", "known_error": "In our tests on 61 crystals, our DFT code and VASP agreed within 0.05 eV on a centre and 1 point on a share nine times in ten, but another choice of orbitals often changes a share by 10 to 60% of itself, and typically moves a centre by 0.1 eV, or by 0.3 for an early metal's d and 0.7 for a metal's p."}, "notes": ["Our DFT code projects the states on free atoms' orbitals, made orthogonal by Löwdin's method, and our own script averages over energy, so counts and shares are approximate.", "A shell's centre is the mean energy of the middle 80% of its filled states, over all its element's atoms, and its marks are the means around their 10% and 90% points. Its count includes its share of the bonds, so a formally empty shell has one too.", "Energies are from the valence-band top, and states are counted down to −17 eV. A shell may have gaps between its marks, so its centre is a mean and needn't be a level. Weight in a distant band can pull a mark far out, and the centre too.", "The shares of the highest filled and the lowest empty state are means over any states that are degenerate with them. Those within 0.3 eV can differ, since a flatter band nearby can outweigh that state.", "The rest of the states lies in shells that aren't named, such as most elements' outer s, or in no orbital, as between the atoms. Most metals' empty p shells aren't projected on, so their neighbours' counts and shares take in part of that weight.", "These states are calculated without spin–orbit coupling, which would split I 5p and Te 5p.", "The remaining notes are on the crystal's structure and ground state.", "The gap of a halide in r²SCAN+rVV10 is typically 25 to 35% too narrow, by our tests.", "With spin–orbit coupling a gap in r²SCAN+rVV10 is usually too narrow, so it needn't be nearer the real one than the gap without."], "caution": "The crystal's structure or ground state is in some doubt; see the notes after the results.", "values": {"filled_shells": {"K 3p": {"electrons_per_atom": 6.0, "centre_eV": -13.39, "lower_mark_eV": -13.5, "upper_mark_eV": -13.3}, "Te 5s": {"electrons_per_atom": 2.0, "centre_eV": -10.86, "lower_mark_eV": -13.4, "upper_mark_eV": -5.1}, "Te 5p": {"electrons_per_atom": 3.7, "centre_eV": null, "lower_mark_eV": null, "upper_mark_eV": -0.2}, "I 5p": {"electrons_per_atom": 5.3, "centre_eV": -1.63, "lower_mark_eV": -3.6, "upper_mark_eV": -0.6}}, "shares_within_0.3_eV_of_the_valence_band_top_percent": {"I 5p": 55, "Te 5p": 41, "Te 5s": 2, "the rest": 2}, "shares_within_0.3_eV_of_the_conduction_band_bottom_percent": {"Te 5p": 52, "I 5p": 40, "Te 5s": 1, "the rest": 7}, "shares_of_the_highest_filled_state_percent": {"I 5p": 60, "Te 5p": 36, "Te 5s": 3, "the rest": 1}, "shares_of_the_lowest_empty_state_percent": {"Te 5p": 53, "I 5p": 38, "Te 5s": 1, "the rest": 8}}, "structure": {"cell": {"a": 8.588, "b": 8.071, "c": 7.833, "alpha": 93.87, "beta": 115.5, "gamma": 112.87}, "sites": [["K", "1a", 0, 0, 0], ["K", "1a", -0.102, 0.4502, 0.3783], ["Te", "1a", 0.4031, 0.2739, 0.7255], ["Te", "1a", 0.6889, 0.2009, 0.665], ["I", "1a", 0.2556, 0.8957, 0.4384], ["I", "1a", 0.0347, 0.5489, 0.8861], ["I", "1a", 0.319, 0.434, 0.3885], ["I", "1a", 0.4503, 1.0759, 1.0361], ["I", "1a", 0.6104, 0.6263, 1.0173], ["I", "1a", 0.8584, 1.0002, 0.5079]], "relaxed_in": "r²SCAN+rVV10", "starting_structure": "a calculated one from the Alexandria database"}, "ground_state": {"method": "r²SCAN+rVV10", "program": "our DFT code", "energy_above_hull_meV_per_atom": 73, "magnetic_order": "none"}, "notes_on_the_results": {"notes": ["Part of Te 5p lies far down, among the s bands, which pull its lower mark down to −6.9 eV, and can pull its centre too, which comes out at −2.92 eV, so neither is given as a value.", "The highest energy at which K 3p holds most of the states is −13.16 eV, and the next band begins 0.45 eV above that.", "The remaining notes are on the crystal's structure and ground state.", "The crystal's relaxation moved far from the starting structure."]}, "run_times": {"this_property": ["Our DFT code, r²SCAN+rVV10 single point with density of states (10 atoms, 4×4×4 k-mesh, 8×8×8 k-mesh for the density of states): 3.0 min on 16 vCPUs (Intel Xeon)."]}}